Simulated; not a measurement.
{"formula": "YbTiSbO6", "space_group": "P312", "property": "electric field gradients and quadrupole couplings", "method": {"name": "r²SCAN", "program": "dft", "known_error": "In our tests on 74 crystals, none a known magnet or with a U, 83 quadrupole couplings lay typically 10% from the measured ones, but small ones can be far off, and in four salts with nearly degenerate d orbitals Fe's Mössbauer splittings were mostly 1.6 to 3 times too large."}, "notes": ["The gradients are for atoms at rest. Vzz is the tensor's principal value of largest size. A coupling is the size of eQVzz/h, for the isotope's tabulated quadrupole moment Q (Stone, IAEA, INDC(NDS)-0833, 2021).", "Spin–orbit coupling is left out, which can move the gradients at and beside Yb and Sb. In our tests it moved some heavy elements' by next to nothing, and Bi's in Bi₂Se₃ by over half.", "The gradients are those of the magnetic state, whose order, uneven filling of the orbitals or slight distortion can give a site a gradient or an asymmetry that the structure's symmetry forbids. Where it makes a site's atoms differ, the largest is given. An NQR line leaves out the hyperfine field of that order, which would split it.", "The remaining notes are on the crystal's structure and ground state.", "r²SCAN binds trivalent Yb too weakly, by about 0.6 eV for each Yb atom beyond its usual error, and divalent YbCl₂ by 0.4, in our tests against measurement. It also puts Yb's filled 4f levels too high, which narrows the gap of a compound of divalent Yb or closes it.", "Beside the open 4f shell of trivalent Ce, Eu or Yb, the gap in r²SCAN usually opens at the 4f levels, and was 4 to 8 times too narrow in our tests on five oxides.", "With spin–orbit coupling a gap in r²SCAN is usually too narrow, so it needn't be nearer the real one than the gap without.", "r²SCAN can choose the wrong magnetic order, or give one to a crystal that really has none."], "caution": "The crystal's structure or ground state is in some doubt; see the notes after the results.", "values": {"sites": {"Yb": {"Vzz_1e21_V_per_m2": null}, "Ti": {"Vzz_1e21_V_per_m2": 1.87, "asymmetry": 0.0, "isotope": "49Ti", "quadrupole_coupling_size_MHz": 11.1, "highest_NQR_line_MHz": 2.39}, "Sb": {"Vzz_1e21_V_per_m2": 2.87, "asymmetry": 0.0, "Vzz_axis": "along c", "isotope": "121Sb", "quadrupole_coupling_size_MHz": 37.7, "highest_NQR_line_MHz": 11.3}, "O": {"Vzz_1e21_V_per_m2": 6.45, "asymmetry": 0.62, "isotope": "17O", "quadrupole_coupling_size_MHz": 3.99, "highest_NQR_line_MHz": 1.13}}}, "structure": {"cell": {"a": 5.163, "c": 4.756}, "sites": [["Yb", "1a", 0, 0, 0], ["Ti", "1d", "1/3", "2/3", 0.5], ["Sb", "1f", "2/3", "1/3", 0.5], ["O", "6l", 0.0021, 0.36, 0.2747]], "relaxed_in": "r²SCAN", "starting_structure": "a guess, made by putting other elements into another crystal's structure, and relaxing or resizing it with learned potentials"}, "ground_state": {"method": "r²SCAN", "program": "dft", "energy_above_hull_meV_per_atom": 33, "magnetic_order": "ferromagnetic", "kind_of_order_is_decided_in_this_method": false}, "notes_on_the_results": {"notes": ["In 10²¹ V/m², Vzz comes out as −3.49 (asymmetry 0.00) at Yb. That isn't given as a value, since the f shell may be partly filled, and this calculation can't be relied on for which of its orbitals are filled.", "By Löwdin's projections, Sb's p orbital along the axis of Vzz holds 0.57 electrons, and the two across it 0.59 each on average. These counts move charge from anions to cations, so they compare only between sites with like neighbours, and to about 0.03 electron. In our tests an imbalance of under 0.2 electron followed the gradient poorly.", "The remaining notes are on the crystal's structure and ground state.", "The magnetic order is undecided, since the lowest states are too close to rank with confidence.", "The gap depends on the order: in r²SCAN and on the same k-points, another state, with opposed spins and no net moment, has a gap that is 0.13 eV wider."]}, "run_times": {"this_property": ["r²SCAN single point with electric field gradients (9 atoms, 392 k-points, spin-polarised): 2.2 min on 4 vCPUs (Intel Xeon).", "r²SCAN single point (9 atoms, 392 k-points, spin-polarised): 2.4 min on 4 vCPUs (Intel Xeon).", "Together these used 19 vCPU-minutes."]}}